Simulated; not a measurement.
{"formula": "In3GaP4", "space_group": "P-43m", "property": "point defect", "of": {"defect": "P on Ga's site"}, "method": {"name": "DD-RSH-CAM supercell at one k-point, with the atoms held where r²SCAN left them after a search in PBEsol, and corrected for its size", "program": "VASP 6.6.1, with our DFT code for the band gap and the permittivities, and pydefect 0.10.1 for the correction", "known_error": "This sort of defect wasn't checked systematically, but donors' levels deeper than 0.1 eV were 0.4 eV from measured ones on average, and anion vacancies' 0.2 eV."}, "notes": ["VASP then ran DD-RSH-CAM on four of the defect's structures and on the perfect cell, with the atoms held. Those are the states that were stable in r²SCAN or might become so, and the hybrid hasn't tested any other charge. The valence-band top is the perfect cell's highest level, moved by r²SCAN's step from its k-point to the true top, and the gap of 1.6 eV is DD-RSH-CAM's by our DFT code. DD-RSH-CAM's share of exact exchange falls from 100% at short range to 10% at long range, which is the inverse of the crystal's electronic permittivity, and is half way between at 0.4 Å.", "Only the nearest neighbours are listed, so longer bonds may be left out.", "The remaining notes are on the crystal's structure and ground state.", "The gap in r²SCAN is typically 20 to 30% too narrow, by our tests."], "caution": "Some of these results are doubtful; see the notes after them.", "structure": {"cell": {"a": 5.792}, "sites": [["In", "3c", 0, 0.5, 0.5], ["Ga", "1a", 0, 0, 0], ["P", "4e", 0.2388, 0.2388, 0.2388]], "relaxed_in": "r²SCAN", "starting_structure": "a calculated one from the Alexandria database"}, "values": {"host_band_gap_eV": 1.62, "stable_charges": [2, 1, 0], "transition_levels": [{"charges": "+2/+1", "above_valence_band_eV": 1.06, "below_conduction_band_eV": 0.55}, {"charges": "+1/0", "above_valence_band_eV": 1.21, "below_conduction_band_eV": 0.41}]}, "ground_state": {"method": "r²SCAN", "program": "our DFT code", "energy_above_hull_meV_per_atom": 19, "magnetic_order": "none"}, "notes_on_the_results": {"notes": ["Charges from +2 to −2 were calculated, in a supercell of 48 atoms whose images lie 10.0 Å apart. There, at one mean-value k-point, away from Γ, VASP relaxed 17 defect structures with PBEsol, and then, with r²SCAN, the best at each charge that the defect held. A relaxation stops, often at its first step in the second functional, once it is predicted to gain under 4 meV more in the first or 8 meV in the second, and that gain is counted. One that runs out of steps may have up to 50 meV left. The size correction (after Kumagai and Oba) uses a static permittivity of 12.5.", "As the Fermi level rises through the gap, the defect's charge goes from +2 to +1, then 0. (+2/+1) lies 1.06 eV above the valence-band top and 0.55 eV below the conduction-band bottom. (+1/0) lies 1.21 eV above the valence-band top and 0.41 eV below the conduction-band bottom. No negative state was found to be stable in the gap (though the crossing (0/−1) lies only 0.23 eV inside the conduction band).", "Counting from the valence-band top, the study from r²SCAN's energies, in HSE06's gap of 1.6 eV, has (+2/+1) at 0.92 eV; (+1/0) at 1.09 eV. That puts (+2/+1) 0.65 eV and (+1/0) 0.48 eV below HSE06's conduction-band bottom.", "At a charge of +2, it has 4 P at 2.25 Å, where Ga had 4 P at 2.40 Å. At a charge of +1, with one unpaired electron and 73% of the atoms' spin on five P, it has 4 P at 2.32 Å, where Ga had 4 P at 2.40 Å. At a charge of 0, it has 3 P at 2.25 Å, where Ga had 4 P at 2.40 Å, and lies 1.3 Å off the site.", "The charge +1 is stable by only 0.07 eV, which is within this method's error, so it may not be stable at all."]}, "run_times": {"this_property": ["Our DFT code, r²SCAN DFPT permittivity and Born charges with their ground state (8 atoms, 108 k-points, 500-point k-mesh for the density and further k-points of its own for the field's response): 40 s on 4 vCPUs (AMD EPYC).", "Our DFT code, RPA@r²SCAN dielectric matrix at one q-point with its ground state (8 atoms, 4 k-points, 811 empty bands, 150 eV screening cutoff): 13 s on 16 vCPUs (AMD EPYC).", "Our DFT code, DD-RSH-CAM single point (8 atoms, 5×5×5 k-mesh): 34 s on 16 vCPUs (AMD EPYC).", "Our DFT code, DD-RSH-CAM's screened stand-in single point with band energies (8 atoms, 5×5×5 k-mesh, bands at 2 k-points): 42 s on 16 vCPUs (AMD EPYC).", "Our DFT code, r²SCAN single point (8 atoms, 54 k-points): 4 s on 4 vCPUs (Intel Xeon 6975P-C).", "Our DFT code, HSE06 single point with band energies (8 atoms, 5×5×5 k-mesh, bands at 2 k-points): 37 s on 16 vCPUs (AMD EPYC).", "Our DFT code, r²SCAN single point with band energies (8 atoms, 5×5×5 k-mesh, bands at 4 k-points): 7 s on 4 vCPUs (AMD EPYC).", "Our DFT code, r²SCAN DFPT Γ-point phonons, permittivity and Born charges with their ground state (8 atoms, 108 k-points, 500-point k-mesh for the density and further k-points of its own for the field's response): 28 s on 16 vCPUs (AMD EPYC).", "pydefect, finite-size charge corrections, 20 runs: 2 to 3 s each on 4 vCPUs (AMD EPYC), summing to 44 s.", "Its runs, timed or not, include those on the perfect crystal, and the semilocal search for the defect's structures."]}}